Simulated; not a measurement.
{"series": "The Σ99 (771)[1-10] symmetric tilt boundary in rock salt crystals", "what_changes": "the crystal", "about": "These values are gathered from the members' own records, and the series may have further members that aren't given here. A pair of members is compared in the methods that have both. The methods disagree on it if two put it in opposite orders, each by more than any stated margin, and it's otherwise too close to tell if one is within that margin. Signs are counted likewise. A percentage is null where the mean size is within the margin. Agreement between methods doesn't show that they're right.", "quantities": [{"quantity": "the boundary's energy, in J/m²", "methods_and_checks": [{"for": ["MgO"], "about": "DFT at 0 K in the DFT code, on the lowest form that a search with potentials found, but for any that was set aside. r²SCAN relaxed it, and HSE06 and PBEsol are single points, scaled to their own bulk volumes. The boundary has the crystal's own composition. The parted faces keep the boundary's repeat, or a small multiple of it, with no larger reconstruction, and may keep part of the boundary. A larger repeat or a further search may find a weaker cut. Too few measurements could be compared to pass or fail our energies of oxides' boundaries. The mean error of r²SCAN was 0.83 J/m² for 2 loosely measured polycrystals, MgO and Al₂O₃ (45% of their size). Two or three ordered boundaries stood for each."}, {"for": ["TiN"], "about": "DFT at 0 K in the DFT code, on the lowest form that a search with potentials found, but for any that was set aside. r²SCAN relaxed it, and PBEsol and RPBE are single points, scaled to their own bulk volumes. The boundary has the crystal's own composition. The parted faces keep the boundary's repeat, with no larger reconstruction, and may keep part of the boundary. A larger repeat or a further search may find a weaker cut. Our energies of conducting compounds' boundaries have no lab check, as we found no usable measurement."}], "members": [{"member": "MgO", "note": "Few or none of the search's random starts led straight to this form, so a lower one may well exist. A lower candidate was set aside, since its grains had distorted to their middles or its relaxation hadn't ended. With all its atoms free, the cleaved cell's thin grains or its second boundary changed, and r²SCAN's work of separation was 1.17 J/m². So the half of it around that boundary was held, which can leave the work a few per cent high. The grains are distorted even in their middles (an atom's neighbours lie up to 0.16 Å from their places), so the two boundaries interact. ", "r²SCAN": 1.755, "HSE06": 1.735, "PBEsol": 1.63}, {"member": "TiN", "note": "Few or none of the search's random starts led straight to this form, so a lower one may well exist.", "r²SCAN": 1.861, "PBEsol": 1.902, "RPBE": 1.583}], "agreement": {"margin": 0.02, "all methods": {"on_each_member's_sign": {"agree": 2, "disagree": 0}, "on_each_pair's_order": {"agree": 1, "disagree": 0}}, "PBEsol against r²SCAN": {"on_each_member's_sign": {"agree": 2, "disagree": 0}, "on_each_pair's_order": {"agree": 1, "disagree": 0}, "mean_difference": -0.042, "mean_absolute_difference_as_percent_of_the_mean_size": 4.6, "mean_absolute_difference_in_changes_between_members_as_percent_of_their_mean_size": 156.6}}}, {"quantity": "the work of separation, in J/m²", "methods_and_checks": [{"for": ["MgO"], "about": "DFT at 0 K in the DFT code, on the lowest form that a search with potentials found, but for any that was set aside. r²SCAN relaxed it, and HSE06 and PBEsol are single points, scaled to their own bulk volumes. The boundary has the crystal's own composition. The parted faces keep the boundary's repeat, or a small multiple of it, with no larger reconstruction, and may keep part of the boundary. A larger repeat or a further search may find a weaker cut. Too few measurements could be compared to pass or fail our energies of oxides' boundaries. The mean error of r²SCAN was 0.83 J/m² for 2 loosely measured polycrystals, MgO and Al₂O₃ (45% of their size). Two or three ordered boundaries stood for each."}, {"for": ["TiN"], "about": "DFT at 0 K in the DFT code, on the lowest form that a search with potentials found, but for any that was set aside. r²SCAN relaxed it, and PBEsol and RPBE are single points, scaled to their own bulk volumes. The boundary has the crystal's own composition. The parted faces keep the boundary's repeat, with no larger reconstruction, and may keep part of the boundary. A larger repeat or a further search may find a weaker cut. Our energies of conducting compounds' boundaries have no lab check, as we found no usable measurement."}], "members": [{"member": "MgO", "note": "Few or none of the search's random starts led straight to this form, so a lower one may well exist. A lower candidate was set aside, since its grains had distorted to their middles or its relaxation hadn't ended. With all its atoms free, the cleaved cell's thin grains or its second boundary changed, and r²SCAN's work of separation was 1.17 J/m². So the half of it around that boundary was held, which can leave the work a few per cent high. The grains are distorted even in their middles (an atom's neighbours lie up to 0.16 Å from their places), so the two boundaries interact. ", "r²SCAN": 2.26, "HSE06": 2.01, "PBEsol": 2.14}, {"member": "TiN", "note": "Few or none of the search's random starts led straight to this form, so a lower one may well exist.", "r²SCAN": 2.99, "PBEsol": 3.1, "RPBE": 2.06}], "agreement": {"margin": 0.04, "all methods": {"on_each_member's_sign": {"agree": 2, "disagree": 0}, "on_each_pair's_order": {"agree": 1, "disagree": 0}}, "PBEsol against r²SCAN": {"on_each_member's_sign": {"agree": 2, "disagree": 0}, "on_each_pair's_order": {"agree": 1, "disagree": 0}, "mean_difference": -0.005, "mean_absolute_difference_as_percent_of_the_mean_size": 4.4, "mean_absolute_difference_in_changes_between_members_as_percent_of_their_mean_size": 31.5}}}, {"quantity": "the excess volume, in Å³/Å²", "methods_and_checks": [{"for": ["MgO"], "about": "DFT at 0 K in the DFT code, on the lowest form that a search with potentials found, but for any that was set aside. r²SCAN relaxed it, and HSE06 and PBEsol are single points, scaled to their own bulk volumes. The boundary has the crystal's own composition. The parted faces keep the boundary's repeat, or a small multiple of it, with no larger reconstruction, and may keep part of the boundary. A larger repeat or a further search may find a weaker cut. Too few measurements could be compared to pass or fail our energies of oxides' boundaries. The mean error of r²SCAN was 0.83 J/m² for 2 loosely measured polycrystals, MgO and Al₂O₃ (45% of their size). Two or three ordered boundaries stood for each."}, {"for": ["TiN"], "about": "DFT at 0 K in the DFT code, on the lowest form that a search with potentials found, but for any that was set aside. r²SCAN relaxed it, and PBEsol and RPBE are single points, scaled to their own bulk volumes. The boundary has the crystal's own composition. The parted faces keep the boundary's repeat, with no larger reconstruction, and may keep part of the boundary. A larger repeat or a further search may find a weaker cut. Our energies of conducting compounds' boundaries have no lab check, as we found no usable measurement."}], "members": [{"member": "MgO", "note": "Few or none of the search's random starts led straight to this form, so a lower one may well exist. A lower candidate was set aside, since its grains had distorted to their middles or its relaxation hadn't ended. With all its atoms free, the cleaved cell's thin grains or its second boundary changed, and r²SCAN's work of separation was 1.17 J/m². So the half of it around that boundary was held, which can leave the work a few per cent high. The grains are distorted even in their middles (an atom's neighbours lie up to 0.16 Å from their places), so the two boundaries interact. ", "r²SCAN": 0.07}, {"member": "TiN", "note": "Few or none of the search's random starts led straight to this form, so a lower one may well exist.", "r²SCAN": 0.35}]}]}